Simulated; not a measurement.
{"material": "amorphous SiO₂/largely crystalline HfO₂ with an oxide layer of 75% W and 25% Yb", "family": "dipole layers between amorphous silica and largely crystalline hafnia", "design": {"dopant": "W", "codopant": "Yb", "share": 25}, "added_cations_1e14_per_cm2": {"W": 5.44, "Yb": 1.81}, "method": "Learned potentials made this structure. NEP89 quenched the two films, and PET-MAD relaxed them, and then, with every mass set to 25 u, melted the middle of the stack at 5000 K, held it at 3200 K for 4.5 ps, cooled it to 1400 K in 9 ps and then to 100 K, and relaxed it. r²SCAN in VASP at 420 eV (PAW, Γ point, dipole correction) then relaxed it for up to 12 steps, towards 0.12 eV/Å. Atoms tagged 0 stayed where the potentials put them, and those tagged 2 moved as one body. A threshold shift is the vacuum step of a blank, which is the same stack with a layer of HfO₂, less this stack's. The learned potential is poor for open 4f shells, so it melted Lu in place of Yb, and only the DFT relaxation tells the two apart. There Yb is trivalent, with its 4f electrons held in the core, so their levels are left out of the gap. Our DFT code has no PAW file of Eu, Gd or Yb with 4f in the core, so VASP calculated these cells. The undoped ones are our DFT code's.", "check_against_measurements": "This method missed its check: for six elements, differences between mean shifts were 0.32 V off, where 0.25 was allowed and predicting no change gives 0.44. That supports a large change's direction, and not its size. The other quantities are unchecked. No measured shift was compared for W. No measured shift was compared for Yb.", "limits": "There is no silicon channel, gate metal or fixed charge, and the layer was put at the interface by hand. The potentials have no explicit long-range electrostatics. PET-MAD's energies favour large dipoles more than r²SCAN's do, so it probably exaggerates differences between layers. The slab's free faces can set its gap. The melt's height is fixed by an assumed volume for each oxide, which the added thickness mostly repeats.", "note": "This is one small glass. Its step scatters from glass to glass by 0.6 to 1.2 V, depending on the layer, so only the mean of many is a prediction. A state's shares are of its weight inside VASP's PAW spheres, and another division would give other shares.", "zero_of_the_shifts": "The blank only adds HfO₂ to HfO₂, which should shift nothing, yet its vacuum step lies 0.26 ± 0.05 V from that of the stack with no layer, for an unknown cause. So the zero of these shifts is unsure by about that much, and those from the blank were mostly more negative than the measured ones. This layer's mean shift is negative from the blank and positive from the stack with no layer, so the calculation doesn't show which way it moves a threshold.", "threshold_shift_of_all_cells_V": {"mean": -0.183, "standard_error": 0.09, "cells": 126, "mean_from_the_stack_with_no_layer": 0.083}, "r2SCAN": {"vacuum_step_hafnia_less_silica_eV": -1.585, "slab_gap_eV": 2.798, "highest_filled_state_shares": {"O": 0.92, "Si": 0.0, "Hf": 0.0, "W": 0.01, "Yb": 0.06}, "lowest_empty_state_shares": {"O": 0.19, "Si": 0.0, "Hf": 0.08, "W": 0.72, "Yb": 0.01}, "threshold_shift_V": 0.569, "largest_force_left_eV_per_angstrom": 0.099, "dopants": {"W": {"effective_coordination_number": 4.59, "oxygen_bond_angstrom": 1.85, "share_of_its_oxygens_on_Si": 0.15, "share_of_its_oxygens_on_Hf": 0.38}, "Yb": {"effective_coordination_number": 5.58, "oxygen_bond_angstrom": 2.2, "share_of_its_oxygens_on_Si": 0.08, "share_of_its_oxygens_on_Hf": 0.42}}, "Si_O_Si_bridges": 45, "oxygens_on_one_Si": 6, "O_O_bonds": 0}, "structure_from_the_learned_potentials": {"cell_angstrom": [10.5, 10.5, 31.0], "elements": "O Si O O O Si Si Si Si O O Si O O O O Si O O O O O O Si O Si O O O O O Si O O O O Si O O Si O O Si O Si Si O O O Si Si Si Si O Si Si O Si O O O Si Si O O O O O O O O O O Hf O O O Hf Hf Hf O O O Hf O O O O Hf Hf Hf Hf O Hf Hf O O O O O Hf Hf O O O Hf Hf Hf O O O O O O O Hf O O O O O O O Hf O O Hf Hf Hf O O Hf O O O O Hf O O O O O O Hf W O O O O O W W O O O O O O O O O O O O O W W O O Yb O Yb W", "tags": "10011101111111000001100011010111011110101011100001010001110100000111000122221112212121111111212211222121222122221112111221121212211122112211221211111111111111111111111111111", "positions_angstrom": [[4.622, 9.584, 12.521], [4.524, 10.298, 6.135], [1.972, 4.996, 6.681], [3.315, 0.195, 9.98], [1.793, 5.176, 10.963], [3.748, 1.47, 10.898], [3.104, 3.962, 7.251], [0.53, 5.848, 11.757], [5.611, 8.748, 11.538], [0.871, 8.605, 10.501], [4.16, 7.619, 15.424], [0.659, 8.725, 12.115], [3.182, 1.236, 12.391], [7.434, 3.061, 10.798], [4.598, 0.019, 7.773], [3.506, 0.895, 5.472], [0.924, 6.164, 7.146], [7.426, 4.479, 6.528], [9.435, 8.549, 8.845], [0.817, 7.192, 12.657], [7.194, 9.007, 11.748], [1.912, 10.171, 7.076], [0.801, 6.593, 8.715], [9.848, 1.529, 6.479], [8.95, 8.574, 17.998], [5.737, 3.887, 14.194], [3.828, 8.836, 5.911], [7.72, 0.952, 12.303], [4.62, 3.964, 6.584], [4.14, 3.934, 14.58], [4.406, 4.9, 11.139], [10.444, 7.57, 9.65], [3.237, 8.404, 8.429], [5.381, 1.505, 10.901], [6.018, 5.208, 13.261], [1.888, 5.405, 14.579], [3.256, 10.275, 13.044], [7.57, 10.186, 7.728], [5.977, 2.668, 13.13], [2.565, 8.672, 6.955], [9.716, 9.491, 12.341], [9.697, 3.078, 6.886], [6.635, 2.061, 11.801], [5.256, 7.237, 11.88], [5.669, 5.702, 11.77], [2.15, 1.126, 6.355], [9.974, 0.565, 7.792], [9.91, 5.659, 6.762], [6.497, 2.114, 7.115], [3.102, 4.413, 10.324], [7.138, 0.727, 6.545], [8.372, 10.123, 11.644], [8.919, 4.444, 7.234], [8.658, 4.427, 8.852], [4.135, 9.626, 9.058], [7.321, 4.329, 9.797], [5.313, 9.026, 9.965], [2.844, 4.313, 15.438], [6.092, 4.233, 8.73], [1.872, 9.518, 12.78], [2.488, 2.455, 7.251], [8.942, 10.105, 8.61], [6.124, 3.7, 7.187], [1.508, 7.546, 6.472], [8.492, 1.073, 5.7], [6.947, 5.579, 10.758], [8.701, 0.107, 10.122], [9.895, 6.446, 10.722], [3.309, 4.565, 8.716], [6.03, 0.002, 5.599], [0.724, 1.404, 5.622], [2.989, 2.808, 10.458], [3.594, 2.708, 23.71], [5.344, 3.824, 23.992], [0.098, 5.234, 23.51], [5.338, 5.195, 25.46], [8.782, 6.659, 21.675], [7.042, 0.341, 21.448], [7.142, 5.558, 21.259], [7.097, 1.241, 25.101], [7.095, 10.485, 23.519], [8.997, 4.087, 21.76], [1.843, 10.445, 25.473], [1.748, 5.732, 18.112], [7.092, 7.958, 23.702], [1.768, 9.387, 21.877], [1.89, 1.383, 21.602], [0.247, 9.628, 19.739], [1.801, 8.103, 20.193], [3.547, 0.17, 21.432], [0.095, 5.592, 21.426], [1.849, 2.864, 20.164], [3.583, 5.235, 23.51], [8.771, 2.869, 20.117], [8.848, 3.823, 23.994], [8.841, 5.198, 25.462], [5.584, 3.332, 18.528], [5.462, 9.841, 16.49], [8.85, 10.446, 25.471], [5.345, 10.446, 25.474], [5.342, 9.076, 24.002], [3.46, 5.538, 21.393], [3.592, 10.484, 23.518], [2.601, 10.296, 17.419], [0.097, 2.708, 23.712], [3.588, 6.486, 25.095], [1.845, 3.826, 23.998], [0.088, 0.333, 21.402], [0.096, 10.486, 23.514], [0.091, 7.96, 23.705], [5.348, 2.388, 25.521], [1.837, 7.639, 25.525], [8.792, 1.377, 21.613], [5.535, 3.984, 21.605], [1.536, 2.855, 18.059], [3.596, 1.239, 25.101], [1.508, 7.706, 18.03], [5.353, 9.372, 21.889], [7.635, 4.504, 19.641], [1.847, 2.388, 25.528], [5.343, 7.636, 25.523], [5.241, 1.386, 21.621], [3.602, 4.023, 20.047], [7.09, 6.489, 25.09], [1.799, 4.094, 21.882], [7.087, 5.234, 23.506], [5.442, 8.228, 20.126], [8.843, 9.076, 23.998], [0.097, 1.237, 25.102], [5.227, 6.584, 21.381], [9.67, 3.428, 15.217], [8.791, 8.173, 20.155], [7.099, 2.709, 23.707], [8.838, 7.638, 25.522], [10.498, 7.07, 19.998], [3.671, 1.616, 19.772], [1.841, 9.076, 23.998], [3.59, 7.959, 23.711], [3.032, 6.501, 19.636], [3.558, 9.228, 20.041], [1.841, 5.196, 25.472], [8.846, 2.389, 25.528], [8.903, 9.375, 21.8], [0.091, 6.49, 25.095], [3.929, 0.274, 16.336], [5.974, 6.051, 16.815], [10.309, 8.436, 15.835], [9.427, 6.267, 14.859], [6.687, 3.766, 15.451], [0.056, 1.896, 19.983], [5.125, 2.772, 20.13], [5.478, 7.722, 16.51], [4.274, 1.919, 16.598], [0.045, 1.03, 16.633], [3.315, 0.024, 14.637], [3.112, 4.998, 16.88], [4.907, 8.03, 18.189], [1.82, 6.717, 21.786], [7.126, 7.056, 19.816], [0.752, 4.642, 19.678], [6.95, 1.93, 20.024], [9.197, 3.085, 17.905], [7.263, 8.128, 15.705], [1.686, 3.113, 15.483], [7.036, 9.553, 19.923], [0.072, 4.932, 14.727], [0.222, 2.768, 16.846], [10.458, 4.757, 12.835], [8.634, 6.047, 17.275], [7.196, 4.35, 17.36], [0.417, 5.012, 16.704], [0.556, 9.559, 17.516], [8.836, 7.594, 16.438]]}, "structure_after_r2SCAN": {"cell_angstrom": [10.5, 10.5, 31.0], "elements": "O Si O O O Si Si Si Si O O Si O O O O Si O O O O O O Si O Si O O O O O Si O O O O Si O O Si O O Si O Si Si O O O Si Si Si Si O Si Si O Si O O O Si Si O O O O O O O O O O Hf O O O Hf Hf Hf O O O Hf O O O O Hf Hf Hf Hf O Hf Hf O O O O O Hf Hf O O O Hf Hf Hf O O O O O O O Hf O O O O O O O Hf O O Hf Hf Hf O O Hf O O O O Hf O O O O O O Hf W O O O O O W W O O O O O O O O O O O O O W W O O Yb O Yb W", "tags": "10011101111111000001100011010111011110101011100001010001110100000111000122221112212121111111212211222121222122221112111221121212211122112211221211111111111111111111111111111", "positions_angstrom": [[4.674, 9.58, 12.499], [4.524, 10.298, 6.135], [1.972, 4.996, 6.681], [3.339, 0.2, 10.0], [1.884, 5.223, 10.971], [3.797, 1.477, 10.907], [3.104, 3.962, 7.251], [0.63, 5.892, 11.776], [5.648, 8.732, 11.514], [0.899, 8.635, 10.481], [4.289, 7.639, 15.497], [0.716, 8.777, 12.1], [3.297, 1.263, 12.431], [7.459, 3.086, 10.81], [4.598, 0.019, 7.773], [3.506, 0.895, 5.472], [0.924, 6.164, 7.146], [7.426, 4.479, 6.528], [9.435, 8.549, 8.845], [0.915, 7.25, 12.653], [7.231, 8.998, 11.718], [1.912, 10.171, 7.076], [0.801, 6.593, 8.715], [9.848, 1.529, 6.479], [9.228, 8.494, 18.029], [5.908, 3.893, 14.189], [3.828, 8.836, 5.911], [7.746, 0.944, 12.306], [4.62, 3.964, 6.584], [4.335, 4.012, 14.636], [4.485, 4.87, 11.145], [10.462, 7.583, 9.656], [3.237, 8.404, 8.429], [5.43, 1.508, 10.879], [6.172, 5.203, 13.234], [2.088, 5.511, 14.643], [3.332, 10.287, 13.055], [7.57, 10.186, 7.728], [6.02, 2.657, 13.13], [2.565, 8.672, 6.955], [9.757, 9.511, 12.331], [9.697, 3.078, 6.886], [6.674, 2.06, 11.795], [5.288, 7.227, 11.884], [5.737, 5.702, 11.764], [2.15, 1.126, 6.355], [9.974, 0.565, 7.792], [9.91, 5.659, 6.762], [6.497, 2.114, 7.115], [3.164, 4.419, 10.33], [7.138, 0.727, 6.545], [8.402, 10.124, 11.639], [8.919, 4.444, 7.234], [8.658, 4.427, 8.852], [4.135, 9.626, 9.058], [7.328, 4.337, 9.79], [5.323, 9.01, 9.947], [3.044, 4.397, 15.474], [6.092, 4.233, 8.73], [1.921, 9.598, 12.75], [2.488, 2.455, 7.251], [8.942, 10.105, 8.61], [6.124, 3.7, 7.187], [1.508, 7.546, 6.472], [8.492, 1.073, 5.7], [6.99, 5.616, 10.72], [8.717, 0.116, 10.12], [9.959, 6.463, 10.762], [3.309, 4.565, 8.716], [6.03, 0.002, 5.599], [0.724, 1.404, 5.622], [3.033, 2.815, 10.472], [3.899, 2.633, 23.697], [5.649, 3.75, 23.978], [0.402, 5.16, 23.496], [5.642, 5.121, 25.447], [9.094, 6.575, 21.666], [7.353, 0.254, 21.449], [7.439, 5.483, 21.268], [7.402, 1.167, 25.088], [7.399, 10.41, 23.506], [9.282, 4.013, 21.775], [2.148, 10.371, 25.46], [1.901, 5.722, 18.171], [7.396, 7.884, 23.689], [2.065, 9.325, 21.876], [2.195, 1.302, 21.566], [0.516, 9.541, 19.769], [2.09, 8.043, 20.208], [3.844, 0.09, 21.429], [0.391, 5.513, 21.435], [2.136, 2.782, 20.144], [3.887, 5.161, 23.496], [9.048, 2.799, 20.144], [9.152, 3.749, 23.981], [9.146, 5.123, 25.448], [5.86, 3.217, 18.504], [5.635, 9.805, 16.557], [9.154, 10.371, 25.458], [5.649, 10.372, 25.461], [5.646, 9.002, 23.988], [3.729, 5.462, 21.393], [3.896, 10.409, 23.504], [2.789, 10.3, 17.484], [0.401, 2.634, 23.699], [3.892, 6.412, 25.082], [2.149, 3.751, 23.985], [0.381, 0.266, 21.405], [0.401, 10.411, 23.5], [0.395, 7.885, 23.692], [5.653, 2.314, 25.508], [2.141, 7.564, 25.511], [9.087, 1.3, 21.622], [5.842, 3.901, 21.623], [1.785, 2.81, 18.042], [3.9, 1.164, 25.088], [1.773, 7.694, 18.056], [5.664, 9.294, 21.896], [7.881, 4.404, 19.669], [2.152, 2.313, 25.515], [5.647, 7.561, 25.51], [5.54, 1.292, 21.619], [3.896, 3.931, 20.072], [7.394, 6.414, 25.077], [2.094, 4.015, 21.875], [7.392, 5.16, 23.492], [5.765, 8.145, 20.156], [9.147, 9.002, 23.984], [0.401, 1.162, 25.088], [5.498, 6.49, 21.358], [9.873, 3.363, 15.254], [9.106, 8.081, 20.164], [7.403, 2.635, 23.694], [9.142, 7.564, 25.509], [10.812, 6.96, 19.977], [3.978, 1.517, 19.758], [2.145, 9.002, 23.985], [3.894, 7.884, 23.698], [3.24, 6.393, 19.652], [3.865, 9.119, 20.079], [2.146, 5.122, 25.458], [9.15, 2.314, 25.515], [9.206, 9.297, 21.805], [0.395, 6.416, 25.082], [4.101, 0.234, 16.348], [6.119, 5.952, 16.725], [10.508, 8.435, 15.829], [9.626, 6.229, 14.935], [6.907, 3.73, 15.408], [0.339, 1.826, 20.005], [5.425, 2.689, 20.134], [5.673, 7.661, 16.524], [4.464, 1.898, 16.547], [0.278, 0.985, 16.646], [3.44, -0.059, 14.66], [3.276, 5.011, 16.946], [5.207, 7.907, 18.249], [2.104, 6.65, 21.803], [7.432, 6.98, 19.862], [0.993, 4.534, 19.711], [7.252, 1.828, 20.035], [9.414, 3.012, 17.945], [7.456, 8.102, 15.728], [1.83, 3.233, 15.421], [7.347, 9.462, 19.943], [0.313, 4.884, 14.779], [0.417, 2.732, 16.868], [10.636, 4.788, 12.888], [8.764, 6.018, 17.333], [7.409, 4.291, 17.333], [0.582, 4.994, 16.775], [0.767, 9.493, 17.525], [9.05, 7.532, 16.429]]}, "run_times": ["melt and quench of 2 cells with the learned potential PET-MAD, 64 runs (173 atoms): 2,274 to 6,916 s each on 4 vCPUs (AMD EPYC, Intel Xeon).", "r²SCAN relaxation in VASP, 128 runs (173 atoms): 1,358 to 14,206 s each on 16 vCPUs (AMD EPYC, Intel Xeon).", "HSE06 single point in VASP, 4 runs (173 atoms): 2,264 to 3,886 s each on 16 vCPUs (AMD EPYC, Intel Xeon)."]}